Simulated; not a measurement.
{"film": "amorphous In–Ga–Sn–Zn oxide (In:Ga:Sn:Zn = 2:1:1:2)", "defect": "one added H", "series": "Added H atoms in amorphous In–Ga–Sn–Zn oxide (In:Ga:Sn:Zn = 2:1:1:2), from site to site", "method": "Plane-wave PAW DFT in our DFT code, at the one k-point (¼, ¼, ¼) and at the film's own fixed lattice. r²SCAN found the structures, with the middle of a smooth cutoff at 330 eV in the searches and then at 540 eV. HSE06, DD-PBE0 and HISS are single points at those structures, at 510 eV. DD-PBE0 has 1/ε∞ = 0.259 of exact exchange, by the film's calculated ε∞, and HISS is a double range-separated hybrid. An even number of electrons was relaxed without spin, and then tested for a lower magnetic state in r²SCAN, but in the hybrids only at saddles with a narrow gap. \"HSE06, relaxed\" is no single point, but has each structure converged again in HSE06. At each charge DFT relaxed starting structures about the site, and for a full shell that stayed there a learned potential proposed more. The lowest form at the site was taken, which needn't be the lowest in the cell. Where hops were searched, it then settled, step by step, into any lower minimum that it reaches with its electrons kept, either over less than 0.2 eV or, if that minimum is no hop away, by a way no higher than its lowest hop. Values are for the settled form unless they say otherwise. H was searched throughout one sphere, of radius 3.5 Å about an O, so its forms lie at different places. At +1 it's a hydroxyl. At −1 it was searched as H⁻ on metal, and separately as a hydroxyl beside two electrons that metals trap within 4.2 Å of the H, and a level takes the lower of those in each method unless it says otherwise. That second search mostly began by drawing two metals together as the O between them made way, or by making room for a lone pair on any Sn, Sb or Ge. It had no learned potential, hops or settling, so how fast its form arises is unknown, and charge 0 wasn't started from it. A hop moves an O or H by over 1.5 Å to another site, or changes what an H is bonded to. It keeps any trapped electrons at every minimum and saddle on its way, and in r²SCAN has a barrier back of at least 0.15 eV. Its barrier is r²SCAN's highest saddle over the start, with no zero-point energy or correction for images. Where it has several, those within 0.1 eV of that one were tested too, and some lower ones, as where its prefactor is large. Its rate adds the waiting time over any of them that lengthens the wait by a quarter or more in some method. An untested one may still be the slowest. A rate is along that one way, and counts no time in any minimum but the start. A hop's end may fall further. A single hop may be undone, so these aren't the activation energies of diffusion. Climbing-image nudged elastic bands (NEBs) ran towards the likeliest neighbouring minima. A saddle was sought at each hump, and any that converged was relaxed down both sides, until saddles, or NEBs with no hump, joined the two ends, or a few rounds had run. The lowest hops found are given, with each sort of end in turn. Rates are from harmonic transition-state theory with quantum modes and no thermal expansion, times Skodje and Truhlar's tunnelling factor for a parabolic barrier. A prefactor is one saddle's rate divided by exp(−barrier/kT), so it includes the zero-point energy, which the barrier leaves out. Every method's rate has r²SCAN's prefactor, in which any other mode within 15 cm⁻¹ of zero counts as 15. The modes are the whole cell's, at the lower cutoff. Structures and charges are r²SCAN's. A metal counts as bonded to O and to H within 2.65 and 2.45 Å for In, 2.35 and 2.2 Å for Ga, 2.6 and 2.35 Å for Sn and 2.5 and 2.25 Å for Zn. A bond to O is broken or made if it passes that by 0.15 Å on both sides. Coordinates are in Å from the O, the vacant site, the H or the middle of two H.", "film's_making": "The film is modelled by 6 cubic and periodic cells of 145 atoms, with no surface and no hydrogen of their own. They're fully oxidised (In at +3, Ga at +3, Sn at +4, Zn at +2), so no cation dopes them, and they have no carriers. A learned potential cooled each from a melt, at 30 K/ps from 1,900 to 700 K, at no pressure. Its cations began mixed at random, and cells so small can't show whether they would separate. 1 more of this film's cells was dropped for beginning to crystallise. r²SCAN relaxed the cells to zero pressure, though a cube keeps a shear stress, mostly of 1 to 2 GPa, and aged them: it put a vacancy (neutral, and +2) or a proton at each O, or a hydride beside each metal atom, relaxed, undid that and relaxed again, and kept forms that were over 0.04 eV lower with no O–O or metal–metal bond. A wider search can still find lower ones. A sputtered or ALD film isn't made so, and its structure may differ.", "known_errors": "A random sample of defects was repeated, across some tens of amorphous oxides of In or Sn with various other cations. At the same structures, 55 r²SCAN barriers differed in VASP by 0.04 eV (root mean square; 5% of their mean). Against the RPA at the same structures, 227 barriers differed by 14% of their mean in r²SCAN, 8% in HSE06, 7% in DD-PBE0 and 18% in HISS (root mean squares). On average r²SCAN's were 7% lower, and HISS's 7% higher. The following tests are of the same methods in amorphous In–Ga–Zn oxides, and not in this film. At 34 sites r²SCAN's search was repeated with twice the effort and another seed. Of their 50 lowest barriers, 37 stayed within 0.05 eV. The rest moved by a median of 24%, and three several-fold, mostly as the defect began in another form. At the full cutoff and with opposite finite differences, 12 hops' r²SCAN prefactors moved by 0.08 of a decade (root mean square; 20%), but the harmonic approximation itself wasn't tested. Converged again in cells eight times as large, in r²SCAN at the lower cutoff, 61 barriers moved by 0.10 eV (root mean square; 12% of their mean), and most where the defect rearranges the film widely. Nine more had saddles whose filled level lay over r²SCAN's conduction edge or within 0.3 eV of it, and at least four of those ionised. Even with their electrons kept at the defect, the nine fell by 25% on average (17% in HSE06 at those structures), and two by over 75%. ", "lab_check": "Nothing that this method gives for defects in this film has been checked against measurements. Against six measured amorphous oxides with Sn or Mg, HSE06's gaps were on average 31% too narrow, and HISS's and DD-PBE0's 12 and 15% off (root mean squares). What follows is of the same method in oxides of In, Ga and Zn alone. We found no measurement of single hops in a film, or of H⁻'s, so only H⁺'s long-range diffusion was tested. For H⁺ in crystalline In₂O₃, HSE06's diffusivity at 450 °C was 6 times the measured one, within our bar of 30 times, but its activation energy was 44% (0.21 eV) too high, which misses our bar of 25%. In amorphous InGaZnO₄, HSE06's diffusivity (a geometric mean of eight cells) was off from four measured ones by a factor of 12 (from the logarithms' root mean square), within the bar of 30, being about 12 times too low at 100 °C and 19 times too high at 400. Its activation energy was 54% (0.44 eV) over the slope through those four, which misses the bar of 25%, and the other methods' were 46 to 68% over. The search was widened after the first comparison, in which HSE06 had a factor of 14 and 61%. The four are from one study, by way of a later paper's figure, of films rich in H whose ratio we took to be 1:1:1, and don't lie on one line: deuterium's slope up to 200 °C is 0.89 eV, and H's from 300 °C is 1.29. In crystalline ZnO, where we set no bar as measured slopes disagree, HSE06's diffusivity at 300 °C was about 85 times two measured ones, which traps may lower. Models of films' anneals and transistors' drift that were built on like calculations have missed their tests against measurements.", "cell": {"atoms": "In20 Ga10 Sn10 Zn20 O85", "side_Å": 12.12, "film's_density_g/cm³": 6.36}, "site": "cell 5, site 96, an O that was chosen at random, apart from its cell's others", "charges": [{"charge": "+1", "start": {"hydrogen_is": "a hydroxyl", "hydrogen": [{"nearest_O_Å": 0.966, "next_O_Å": 2.73, "between_those_O_Å": 3.09, "nearest_O's_metals": "Sn at 2.20 Å (6 O), Zn at 2.28 Å (5 O), In at 2.44 Å (7 O)", "Bader_charge_e": 0.55}]}, "search": "28 relaxations at neighbouring places, 36 NEBs and 42 saddles, after pooling with another search in this cell", "hops": [{"hop": "the proton moves to another O", "saddles_on_the_way": 1, "H_moves_Å": [2.17], "film's_change": {"furthest_move": "Zn by 0.73 Å", "move_over_0.5_Å": "1 Zn", "bonds_made": "1 Zn–O"}, "saddle": {"its_unstable_mode_moves_most": "H", "hydrogen": [{"nearest_O_Å": 1.242, "next_O_Å": 1.28, "between_those_O_Å": 2.46, "nearest_O's_metals": "Zn at 2.01 Å (4 O), Zn at 2.04 Å (5 O), Sn at 2.16 Å (6 O)", "Bader_charge_e": 0.61}], "atoms_within_3.5_Å_of_the_moving_H_xyz": "H 0.00 0.00 0.00; O -0.99 -0.70 -0.28; O 0.59 1.08 0.34; Zn -1.65 1.22 -0.15; O 1.13 -2.15 0.66; Zn -2.00 -1.87 1.00; Zn 2.18 -1.73 -0.93; Sn -1.20 -2.21 -1.80; In 2.13 -0.95 2.11; In 0.03 2.07 2.49; Sn 1.92 2.68 -0.10; O -1.81 2.41 1.43; O -1.88 1.98 -1.97; O 0.73 -2.64 -2.04", "imaginary_wavenumber_cm⁻¹": 1343}, "end": {"hydrogen_is": "a hydroxyl", "hydrogen": [{"nearest_O_Å": 1.025, "next_O_Å": 1.52, "between_those_O_Å": 2.52, "nearest_O's_metals": "Zn at 2.01 Å (4 O), Zn at 2.05 Å (5 O), Sn at 2.19 Å (6 O)", "Bader_charge_e": 0.63}]}, "end_over_the_start_eV": {"r²SCAN": -0.01, "HSE06": -0.07, "DD-PBE0": -0.06, "HISS": -0.09, "HSE06, relaxed": -0.06}, "barrier_eV": {"r²SCAN": 0.88, "HSE06": 0.87, "DD-PBE0": 0.88, "HISS": 0.9, "HSE06, relaxed": 0.88}, "barrier's_range_across_methods": {"eV": 0.03, "percent_of_their_mean": 4}, "zero-point_change_eV": -0.13, "rates": {"100 °C": {"prefactor_THz": 1100.0, "log10_of_the_rate_per_second": {"r²SCAN": 3.1, "HSE06": 3.3, "DD-PBE0": 3.1, "HISS": 2.8, "HSE06, relaxed": 3.2}, "range_in_decades": 0.5, "H's_rate_over_D's": 9.4}, "250 °C": {"prefactor_THz": 150.0, "log10_of_the_rate_per_second": {"r²SCAN": 5.7, "HSE06": 5.8, "DD-PBE0": 5.7, "HISS": 5.5, "HSE06, relaxed": 5.7}, "range_in_decades": 0.3, "H's_rate_over_D's": 3.9}, "400 °C": {"prefactor_THz": 63.0, "log10_of_the_rate_per_second": {"r²SCAN": 7.2, "HSE06": 7.3, "DD-PBE0": 7.2, "HISS": 7.0, "HSE06, relaxed": 7.2}, "range_in_decades": 0.3, "H's_rate_over_D's": 2.8}}}, {"hop": "the proton moves to another O", "saddles_on_the_way": 3, "H_moves_Å": [2.16], "film's_change": {"furthest_move": "Zn by 0.96 Å", "move_over_0.5_Å": "1 Zn, 5 O and 3 In", "bonds_broken": "5 In–O and 4 Zn–O", "bonds_made": "3 In–O and 4 Zn–O"}, "saddle": {"its_unstable_mode_moves_most": "H", "hydrogen": [{"nearest_O_Å": 1.236, "next_O_Å": 1.27, "between_those_O_Å": 2.42, "nearest_O's_metals": "Zn at 1.95 Å (5 O), Zn at 2.00 Å (4 O), Sn at 2.24 Å (6 O)", "Bader_charge_e": 0.59}], "atoms_within_3.5_Å_of_the_moving_H_xyz": "H 0.00 0.00 0.00; O 0.06 1.00 -0.72; O 0.33 -0.63 1.05; Sn 1.67 1.10 0.83; Zn -2.26 -1.00 0.39; Zn 1.17 0.65 -2.28; Zn -1.77 1.72 -1.10; O 2.61 0.21 -0.75; O 0.25 2.01 1.93; O -2.38 0.37 1.84; O -2.79 0.02 -1.26; In -0.61 0.30 3.03; O 1.03 -1.14 -2.96; O -1.80 -2.85 0.24", "imaginary_wavenumber_cm⁻¹": 1265}, "end": {"hydrogen_is": "a hydroxyl", "hydrogen": [{"nearest_O_Å": 0.975, "next_O_Å": 2.25, "between_those_O_Å": 2.91, "nearest_O's_metals": "Zn at 1.98 Å (5 O), Zn at 2.09 Å (4 O), Sn at 2.40 Å (6 O)", "Bader_charge_e": 0.58}]}, "end_over_the_start_eV": {"r²SCAN": 0.86, "HSE06": 0.9, "DD-PBE0": 0.9, "HISS": 0.98, "HSE06, relaxed": 0.91}, "barrier_eV": {"r²SCAN": 1.27, "HSE06": 1.31, "DD-PBE0": 1.32, "HISS": 1.45, "HSE06, relaxed": 1.33}, "barrier's_range_across_methods": {"eV": 0.18, "percent_of_their_mean": 14}, "zero-point_change_eV": -0.1, "rates": {"100 °C": {"prefactor_THz": 200.0, "log10_of_the_rate_per_second": {"r²SCAN": -2.9, "HSE06": -3.5, "DD-PBE0": -3.6, "HISS": -5.3, "HSE06, relaxed": -3.6}, "range_in_decades": 2.4, "H's_rate_over_D's": 6.9}, "250 °C": {"prefactor_THz": 41.0, "log10_of_the_rate_per_second": {"r²SCAN": 1.4, "HSE06": 0.9, "DD-PBE0": 0.9, "HISS": -0.4, "HSE06, relaxed": 0.8}, "range_in_decades": 1.7, "H's_rate_over_D's": 3.6}, "400 °C": {"prefactor_THz": 20.0, "log10_of_the_rate_per_second": {"r²SCAN": 3.8, "HSE06": 3.5, "DD-PBE0": 3.4, "HISS": 2.4, "HSE06, relaxed": 3.4}, "range_in_decades": 1.4, "H's_rate_over_D's": 2.7}}}, {"hop": "the proton moves to another O", "saddles_on_the_way": 1, "H_moves_Å": [2.25], "film's_change": {"furthest_move": "Zn by 0.42 Å", "bonds_made": "2 Zn–O"}, "saddle": {"its_unstable_mode_moves_most": "H", "hydrogen": [{"nearest_O_Å": 1.115, "next_O_Å": 1.39, "between_those_O_Å": 2.41, "nearest_O's_metals": "Sn at 2.10 Å (6 O), Sn at 2.25 Å (6 O), In at 2.35 Å (6 O)", "Bader_charge_e": 0.58}], "atoms_within_3.5_Å_of_the_moving_H_xyz": "H 0.00 0.00 0.00; O 0.97 0.53 0.15; O -1.28 -0.02 -0.54; Sn -0.36 1.70 -1.24; O -0.71 -0.64 2.11; Sn 0.84 0.68 2.24; In 1.89 -0.76 -1.59; O 0.93 -2.33 -0.61; In -0.30 -2.42 1.04; In -2.29 0.65 1.25; O 0.76 0.76 -2.63; O -0.73 2.01 2.28; O -1.75 2.67 -0.15; O 2.06 -1.03 2.26", "imaginary_wavenumber_cm⁻¹": 493}, "end": {"hydrogen_is": "a hydroxyl", "hydrogen": [{"nearest_O_Å": 0.98, "next_O_Å": 2.09, "between_those_O_Å": 2.7, "nearest_O's_metals": "Sn at 2.17 Å (6 O), Sn at 2.19 Å (6 O), In at 2.51 Å (6 O)", "Bader_charge_e": 0.58}]}, "end_over_the_start_eV": {"r²SCAN": 1.17, "HSE06": 1.2, "DD-PBE0": 1.21, "HISS": 1.38, "HSE06, relaxed": 1.19}, "barrier_eV": {"r²SCAN": 1.32, "HSE06": 1.34, "DD-PBE0": 1.36, "HISS": 1.53, "HSE06, relaxed": 1.36}, "barrier's_range_across_methods": {"eV": 0.21, "percent_of_their_mean": 15}, "zero-point_change_eV": -0.11, "rates": {"100 °C": {"prefactor_THz": 210.0, "log10_of_the_rate_per_second": {"r²SCAN": -3.5, "HSE06": -3.8, "DD-PBE0": -4.0, "HISS": -6.3, "HSE06, relaxed": -4.0}, "range_in_decades": 2.9, "H's_rate_over_D's": 2.6}, "250 °C": {"prefactor_THz": 88.0, "log10_of_the_rate_per_second": {"r²SCAN": 1.2, "HSE06": 1.0, "DD-PBE0": 0.9, "HISS": -0.8, "HSE06, relaxed": 0.9}, "range_in_decades": 2.0, "H's_rate_over_D's": 2.1}, "400 °C": {"prefactor_THz": 54.0, "log10_of_the_rate_per_second": {"r²SCAN": 3.9, "HSE06": 3.7, "DD-PBE0": 3.6, "HISS": 2.3, "HSE06, relaxed": 3.6}, "range_in_decades": 1.6, "H's_rate_over_D's": 1.8}}}, {"hop": "the proton moves to another O", "saddles_on_the_way": 2, "H_moves_Å": [4.13], "film's_change": {"furthest_move": "O by 1.39 Å", "move_over_0.5_Å": "11 O, 2 Zn and 2 In", "bonds_broken": "5 In–O and 8 Zn–O", "bonds_made": "3 In–O and 5 Zn–O"}, "saddle": {"its_unstable_mode_moves_most": "H", "hydrogen": [{"nearest_O_Å": 0.98, "next_O_Å": 1.75, "between_those_O_Å": 2.63, "nearest_O's_metals": "Sn at 2.06 Å (6 O), In at 2.15 Å (6 O)", "Bader_charge_e": 0.56}], "atoms_within_3.5_Å_of_the_moving_H_xyz": "H 0.00 0.00 0.00; O 0.62 -0.40 0.64; O -0.37 0.35 -1.67; In 0.63 -1.95 -0.86; In -1.57 1.57 -0.38; Sn 1.96 1.16 0.70; O 0.25 2.28 0.79; O -0.48 -2.81 0.65; O 2.33 1.31 -1.29; O -2.89 -0.56 0.49; Sn 0.76 1.88 -2.53; O 3.23 -0.52 0.83; O -1.40 -0.88 2.95; O -2.28 2.00 1.61", "imaginary_wavenumber_cm⁻¹": 264}, "end": {"hydrogen_is": "a hydroxyl", "hydrogen": [{"nearest_O_Å": 0.974, "next_O_Å": 2.1, "between_those_O_Å": 2.54, "nearest_O's_metals": "Sn at 2.09 Å (6 O), In at 2.22 Å (5 O)", "Bader_charge_e": 0.6}]}, "end_over_the_start_eV": {"r²SCAN": 0.31, "HSE06": 0.25, "DD-PBE0": 0.23, "HISS": 0.12, "HSE06, relaxed": 0.25}, "barrier_eV": {"r²SCAN": 1.4, "HSE06": 1.36, "DD-PBE0": 1.36, "HISS": 1.36, "HSE06, relaxed": 1.38}, "barrier's_range_across_methods": {"eV": 0.04, "percent_of_their_mean": 3}, "zero-point_change_eV": 0.01, "rates": {"100 °C": {"prefactor_THz": 14.0, "log10_of_the_rate_per_second": {"r²SCAN": -5.7, "HSE06": -5.2, "DD-PBE0": -5.2, "HISS": -5.3, "HSE06, relaxed": -5.5}, "range_in_decades": 0.5, "H's_rate_over_D's": 1.2}, "250 °C": {"prefactor_THz": 15.0, "log10_of_the_rate_per_second": {"r²SCAN": -0.3, "HSE06": 0.1, "DD-PBE0": 0.1, "HISS": 0.0, "HSE06, relaxed": -0.1}, "range_in_decades": 0.4, "H's_rate_over_D's": 1.2}, "400 °C": {"prefactor_THz": 16.0, "log10_of_the_rate_per_second": {"r²SCAN": 2.8, "HSE06": 3.0, "DD-PBE0": 3.0, "HISS": 3.0, "HSE06, relaxed": 2.9}, "range_in_decades": 0.3, "H's_rate_over_D's": 1.2}}}]}, {"charge": "−1", "start": {"hydrogen_is": "H on metal", "hydrogen": [{"nearest_O_Å": 2.307, "its_metals": "In at 1.75 Å (4 O), Zn at 1.77 Å (4 O), Sn at 2.24 Å (5 O)", "Bader_charge_e": -0.42}]}, "search": "40 relaxations at neighbouring places, 14 NEBs and 18 saddles", "ionising": "It can give electrons to the conduction band, as it becomes a hydroxyl. In r²SCAN the lowest such way found has its top 0.82 eV over the start. That is only an upper bound, and has no rate, since the band lies well over its true edge at this k-point.", "hops": [{"hop": "from H on metal to a hydroxyl", "saddles_on_the_way": 3, "H_moves_Å": [1.86], "film's_change": {"furthest_move": "O by 0.77 Å", "move_over_0.5_Å": "1 O and 3 Zn", "bonds_broken": "4 Zn–O", "bonds_made": "5 Zn–O"}, "saddle": {"its_unstable_mode_moves_most": "H", "hydrogen": [{"nearest_O_Å": 1.514, "its_metals": "Zn at 1.76 Å (4 O), In at 1.90 Å (4 O)", "Bader_charge_e": -0.13}], "atoms_within_3.5_Å_of_the_moving_H_xyz": "H 0.00 0.00 0.00; O -0.31 0.95 1.13; Zn 0.08 1.08 -1.39; In 0.67 -1.72 -0.47; Zn 0.84 -0.13 2.40; Zn -2.20 1.11 0.66; O 0.75 -1.91 1.68; O -2.52 -0.87 0.36; Zn 1.11 2.32 1.18; O 1.82 2.06 -0.75; O -1.72 0.12 -2.39; O 2.53 0.73 1.51; O -1.13 2.61 -1.19; O 2.62 -1.13 -1.20; Sn -2.31 -1.54 -1.54; O -0.96 -2.95 -1.03; O 0.85 0.64 -3.12", "imaginary_wavenumber_cm⁻¹": 925}, "end": {"hydrogen_is": "a hydroxyl", "hydrogen": [{"nearest_O_Å": 0.983, "next_O_Å": 2.52, "between_those_O_Å": 2.88, "nearest_O's_metals": "Zn at 2.02 Å (5 O), Zn at 2.08 Å (5 O), Zn at 2.12 Å (5 O)", "Bader_charge_e": 0.47}], "trapped_electrons": {"of_the_highest_filled_level": "In with 4 O has 18% (and gains 0.65 e), Zn with 4 O has 10% (and gains 0.21 e)", "closest_of_those_metals": "In–Zn at 2.84 Å, against 3.09 in the perfect film"}}, "end_over_the_start_eV": {"r²SCAN": -0.21, "HSE06": -0.24, "DD-PBE0": -0.21, "HISS": 0.09, "HSE06, relaxed": -0.25}, "barrier_eV": {"r²SCAN": 0.59, "HSE06": 0.68, "DD-PBE0": 0.71, "HISS": 0.98, "HSE06, relaxed": 0.69}, "barrier's_range_across_methods": {"eV": 0.38, "percent_of_their_mean": 52}, "zero-point_change_eV": -0.13, "rates": {"100 °C": {"prefactor_THz": 1700.0, "log10_of_the_rate_per_second": {"HSE06": 6.0, "DD-PBE0": 5.6, "HISS": 2.0, "HSE06, relaxed": 5.9}, "range_in_decades": 3.9, "H's_rate_over_D's": 2.7}, "250 °C": {"prefactor_THz": 650.0, "log10_of_the_rate_per_second": {"HSE06": 8.2, "DD-PBE0": 8.0, "HISS": 5.4, "HSE06, relaxed": 8.1}, "range_in_decades": 2.8, "H's_rate_over_D's": 2.0}, "400 °C": {"prefactor_THz": 430.0, "log10_of_the_rate_per_second": {"HSE06": 9.5, "DD-PBE0": 9.3, "HISS": 7.3, "HSE06, relaxed": 9.4}, "range_in_decades": 2.2, "H's_rate_over_D's": 1.7}}, "notes": ["At the saddle, in r²SCAN, the highest filled level lies over the conduction edge or within 0.3 eV of it, so in a larger cell the band may take its electrons.", "At the end, in r²SCAN and HSE06, the highest filled level lies over the conduction edge or within 0.3 eV of it, so in a larger cell the band may take its electrons."]}, {"hop": "H moves among the metals", "saddles_on_the_way": 2, "H_moves_Å": [4.89], "film's_change": {"furthest_move": "O by 0.82 Å", "move_over_0.5_Å": "5 O, 4 Zn, 1 In and 1 Ga", "bonds_broken": "1 Ga–O and 5 Zn–O", "bonds_made": "2 In–O and 7 Zn–O"}, "saddle": {"its_unstable_mode_moves_most": "H", "hydrogen": [{"nearest_O_Å": 2.043, "its_metals": "In at 1.74 Å (5 O)", "Bader_charge_e": -0.28}], "atoms_within_3.5_Å_of_the_moving_H_xyz": "H 0.00 0.00 0.00; In -0.31 0.69 1.57; O -0.14 0.61 -1.95; O 1.74 1.46 0.66; O -2.10 -0.48 1.10; O 1.15 -1.19 2.07; In 2.54 -0.66 0.60; Sn 1.48 1.72 -1.45; O -0.77 -2.11 -1.55; O 2.64 -0.04 -1.39; O -0.05 3.07 -1.23; In -0.24 -0.98 -3.26; In -2.65 -2.05 -0.81; In -1.77 1.84 -2.35; Sn -3.34 0.86 0.37", "imaginary_wavenumber_cm⁻¹": 222}, "end": {"hydrogen_is": "H on metal", "hydrogen": [{"nearest_O_Å": 2.31, "its_metals": "In at 1.80 Å (5 O), Zn at 1.93 Å (4 O)", "Bader_charge_e": -0.4}]}, "end_over_the_start_eV": {"r²SCAN": 0.31, "HSE06": 0.3, "DD-PBE0": 0.3, "HISS": 0.38, "HSE06, relaxed": 0.32}, "barrier_eV": {"r²SCAN": 1.25, "HSE06": 1.21, "DD-PBE0": 1.22, "HISS": 1.3, "HSE06, relaxed": 1.22}, "barrier's_range_across_methods": {"eV": 0.1, "percent_of_their_mean": 8}, "zero-point_change_eV": -0.09, "rates": {"100 °C": {"prefactor_THz": 3400.0, "log10_of_the_rate_per_second": {"r²SCAN": -1.3, "HSE06": -0.8, "DD-PBE0": -0.9, "HISS": -2.1, "HSE06, relaxed": -1.0}, "range_in_decades": 1.3, "H's_rate_over_D's": 1.5}, "250 °C": {"prefactor_THz": 2400.0, "log10_of_the_rate_per_second": {"r²SCAN": 3.4, "HSE06": 3.8, "DD-PBE0": 3.7, "HISS": 2.8, "HSE06, relaxed": 3.6}, "range_in_decades": 0.9, "H's_rate_over_D's": 1.3}, "400 °C": {"prefactor_THz": 2100.0, "log10_of_the_rate_per_second": {"r²SCAN": 6.0, "HSE06": 6.3, "DD-PBE0": 6.2, "HISS": 5.6, "HSE06, relaxed": 6.2}, "range_in_decades": 0.7, "H's_rate_over_D's": 1.3}}, "notes": ["Its prefactor is unusually large, as the modes are much softer at the saddle. The harmonic rate may be too high, or another of its saddles may limit it."]}]}], "note_on_the_runs": "A run of rough relaxations has up to four, with the time of all and the steps of the longest.", "run_times": ["rough r²SCAN relaxations of a search, in our DFT code, 19 runs (146 atoms): 212 to 1,636 s each on 4 vCPUs (AMD EPYC, Intel Xeon).", "rough r²SCAN bands, with their saddles and descents, in our DFT code, 50 runs (146 atoms): 159 to 3,698 s each on 4 vCPUs (AMD EPYC, Intel Xeon).", "r²SCAN saddle search and single point, in our DFT code, 8 runs (146 atoms): 168 to 540 s each on 8 vCPUs (AMD EPYC, Intel Xeon).", "a rough r²SCAN saddle and its descents, in our DFT code, 2 runs (146 atoms): 342 to 728 s each on 4 vCPUs (Intel Xeon).", "single points in HSE06, DD-PBE0, HISS, with the search for lower states, in our DFT code, 12 runs (146 atoms): 36 to 111 s each on one H100.", "HSE06 saddle search and single point, in our DFT code, 6 runs (146 atoms): 27 to 32 s each on one H100.", "r²SCAN relaxation and single point, in our DFT code, 6 runs (146 atoms): 128 to 364 s each on 8 vCPUs (AMD EPYC, Intel Xeon).", "HSE06 relaxation and single point, in our DFT code, 6 runs (146 atoms): 21 to 32 s each on one H100.", "the whole cell's rough r²SCAN force constants, by finite differences, in our DFT code, 8 runs (146 atoms): 140 to 192 s each on one H100."]}